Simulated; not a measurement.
{"formula": "Sn2S3", "space_group": "P2_1/m", "property": "refractive index and optical absorption", "method": {"name": "r²SCAN+rVV10 by independent particles, moved to HSE06's gap, without excitons, local fields, phonons or spin–orbit coupling", "program": "dft", "known_error": "In our tests on 54 crystals with direct gaps over 1.2 eV, it missed the refractive index measured below the gap by 3% on average, while Abbe numbers were about a quarter too high, and absorption near the edge was often only half the measured."}, "notes": ["Local fields would lower the index and the absorption most for light polarised perpendicular to its layers. In our tests on four layered semiconductors, that index less the one within the layers was 0.2 to 0.6 too high, so a large birefringence may be half the real one, and a small one many times too small or of the wrong sign.", "Coordinates of k are in the reciprocal axes of the conventional cell."], "caution": "The crystal's structure or ground state is in some doubt; see the notes after the results.", "values": {"refractive_index_at_long_wavelengths": 3.17, "electronic_permittivity": 10.0, "refractive_index_at_589_nm": 3.78, "refractive_index_at_589_nm_by_polarisation": {"at 20° from c": 3.28, "at 28° from a": 3.65, "along b": 4.33}, "birefringence_at_long_wavelengths": 0.142, "birefringence_at_589_nm": 1.048, "abbe_number": null, "onset_of_direct_absorption_at_1_per_μm_eV": 1.21, "onset_above_band_gap_eV": 0.26, "onset_of_direct_absorption_at_10_per_μm_eV": 2.01, "direct_absorption_at_589_nm_per_μm": 14, "efficiency_of_an_ideal_solar_cell_0.5_μm_thick_by_direct_absorption_percent": 23.3}, "structure": {"cell": {"a": 7.651, "b": 3.755, "c": 8.511, "beta": 98.19}, "sites": [["Sn", "2e", 0.1163, 0.25, 0.3408], ["Sn", "2e", 0.6715, 0.25, 0.1319], ["S", "2e", 0.1152, 0.25, 0.8987], ["S", "2e", 0.5564, 0.25, 0.8297], ["S", "2e", 0.7972, 0.25, 0.4401]], "relaxed_in": "r²SCAN+rVV10", "starting_structure": "a calculated one from the Alexandria database"}, "ground_state": {"method": "r²SCAN+rVV10", "program": "dft", "energy_above_hull_meV_per_atom": 72, "magnetic_order": "none"}, "notes_on_the_results": {"notes": ["Every transition is moved up by 0.39 eV, which makes the least direct gap 1.20 eV, as in HSE06. The band gap in HSE06 is 0.95 eV, and without phonons nothing is absorbed between the two.", "The transition across r²SCAN+rVV10's least direct gap, at a point near k = (0.14, 0, −0.48), is allowed: its Kane energy 2|p|²/m is 1.52 eV, as a mean over polarisations.", "Some polarisation reaches 1 per μm at 1.20 eV, and at 1.70 eV all of them do, a spread of 0.50 eV. The first polarisation lies along c and the last along b, 90° apart.", "Up to 8 eV, the mean ε₂, smoothed, has peaks of 7.2 at 2.4 eV, 12 at 4.1 eV and 14 at 5.0 eV.", "Light of 589 nm lies above the direct gap, so the index there is the real part of a complex one, which we haven't tested and which can change fast with the wavelength. The mean index doesn't rise from 656 nm to 486, where it is 3.66 and 3.35, so it has no Abbe number.", "Sunlight (AM1.5G) offers 50.9 mA/cm² above the band gap of 0.95 eV, of which a film 500 nm thick on a mirror, with no reflection at its front, absorbs 38.6 by direct transitions. With only the radiative loss of a perfect absorber with that gap, a film's efficiency would be 23.3%.", "The onsets share the error of HSE06's gap. In our tests on 27 semiconductors to which it gave under 1 eV, HSE06 missed the measured gap by 0.2 eV on average.", "The remaining notes are on the crystal's structure and ground state.", "The crystal lies 72 meV per atom above another structure of this formula, a measured one (COD 9011236) in space group Pnma.", "At its size, the gap in r²SCAN+rVV10 is typically 20 to 40% too narrow, by our tests, and can be under half the real one."]}, "run_times": {"this_property": ["HSE06 single point with band energies (10 atoms, 72 k-points, bands at 7 k-points): 19 s on 16 vCPUs (AMD EPYC).", "r²SCAN+rVV10 single point with independent-particle optics, 2 runs (10 atoms, 144 k-points): 23 s (1 k-point for the optics, 16 empty bands) and 7.1 min (45 empty bands) on 4 vCPUs (AMD EPYC).", "Together these used 35 vCPU-minutes."]}}